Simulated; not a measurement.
{"formula": "P2S5", "space_group": "C2/c", "property": "Bader charges", "method": {"name": "r²SCAN+rVV10, with Bader's analysis of the density", "program": "our DFT code", "known_error": "In our tests on over 100 crystals, our DFT code's and VASP's mean charges of an element differed by 0.01 e in the median, and by about 0.3 e at most, in perchlorates, where our DFT code's match a calculation with all the electrons."}, "notes": ["Sites are numbered by element in the order of the structure's list, and are given only where an element's atoms differ by 0.05 e or more.", "A Bader charge is not an oxidation state: in a salt it's usually smaller, and in an alloy it also counts how the atoms share the space.", "Our own script averages the atoms' charges, and gives any maximum of the density on a bond between two like atoms of a non-metal or metalloid to those atoms.", "The remaining notes are on the crystal's structure and ground state.", "The gap in r²SCAN+rVV10 is typically 20 to 30% too narrow, by our tests."], "caution": "The crystal's structure or ground state is in some doubt; see the notes after the results.", "values": {"mean_charges_e": {"P": 1.64, "S": -0.66}, "charges_of_unlike_sites_e": {"S1": -0.51, "S2": -0.87, "S3": -0.51}, "mean_basin_volumes_Å3": {"P": 10.5, "S": 27.9}}, "structure": {"cell": {"a": 12.121, "b": 6.321, "c": 9.35, "beta": 116.41}, "sites": [["P", "8f", 0.1393, 0.1227, 0.4202], ["S", "4e", 0, 0.3206, 0.25], ["S", "8f", 0.1015, 0.1636, 0.9461], ["S", "8f", 0.2023, 0.3279, 0.6206]], "relaxed_in": "r²SCAN+rVV10", "starting_structure": "a calculated one from the Open Quantum Materials Database"}, "ground_state": {"method": "r²SCAN+rVV10", "program": "our DFT code", "energy_above_hull_meV_per_atom": 39, "magnetic_order": "none"}, "notes_on_the_results": {"notes": ["The remaining notes are on the crystal's structure and ground state.", "The crystal's relaxation moved far from the starting structure.", "The crystal lies 39 meV per atom above another structure of this formula, one from the Materials Project in space group P-1, made of separate P₄S₁₀ molecules."]}, "run_times": {"this_property": ["Our DFT code, r²SCAN+rVV10 single point with Bader charges (14 atoms, 120 k-points): 11 s on 16 vCPUs (AMD EPYC)."]}}